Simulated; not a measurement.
{"formula": "BaGd2NiO5", "space_group": "Immm", "property": "Mössbauer parameters", "of": {"nucleus": "155Gd"}, "method": {"name": "r²SCAN", "program": "dft", "known_error": "In our tests its isomer shifts missed 17 measured ones by 0.02 mm/s on average, of a range of 0.7."}, "notes": ["The parameters are for atoms at rest. Velocities are for the γ ray of 86.5 keV. They are calculated without the U, on the structure and in the magnetic order that r²SCAN+U gave. The coupling is eQVzz, for the ground level's tabulated quadrupole moment Q of +1270 mb (Stone, IAEA, INDC(NDS)-0833, 2021).", "The isomer shift is against a source in SmPd₃, from the density at the nucleus by a straight line that is fitted to the measured shifts of 17 sites. Thirteen of those sites are in closely related silicides, and none is in an oxide. In our tests on three metals, Vzz was 0.4 to 1.6 times the measured one.", "Spin–orbit coupling is left out, which can move the gradients at and beside Gd. In our tests it moved some heavy elements' by next to nothing, and Bi's in Bi₂Se₃ by over half.", "The gradients are those of the magnetic state, whose order, uneven filling of the orbitals or slight distortion can give a site a gradient or an asymmetry that the structure's symmetry forbids.", "The remaining notes are on the crystal's structure and ground state.", "In our tests on oxides, the gap in r²SCAN with a U missed measured ones by 0.5 eV on average, and was about as often too wide as too narrow.", "r²SCAN+U can choose the wrong magnetic order, or give one to a crystal that really has none."], "values": {"sites": {"Gd": {"isomer_shift_mm_per_s": 0.51, "quadrupole_coupling_mm_per_s": -6.04, "Vzz_1e21_V_per_m2": -13.7, "asymmetry": 0.45, "Vzz_axis": "along c (towards a neighbouring O)"}}}, "structure": {"cell": {"a": 3.799, "b": 5.823, "c": 11.474}, "sites": [["Ba", "2a", 0, 0, 0], ["Gd", "4j", 0.5, 0, 0.2969], ["Ni", "2c", 0.5, 0.5, 0], ["O", "2d", 0.5, 0, 0.5], ["O", "8l", 0, 0.2408, 0.3527]], "relaxed_in": "r²SCAN+U (U = 2.4 eV on Ni)", "starting_structure": "a measured one from the Crystallography Open Database"}, "ground_state": {"method": "r²SCAN+U", "program": "dft", "energy_above_hull_meV_per_atom": 0, "magnetic_order": "antiferromagnetic"}, "notes_on_the_results": {"notes": ["No hyperfine field is given, since in our tests at Eu and Gd its contact part was 3 to 8 times the whole measured field."]}, "run_times": {"this_property": ["r²SCAN single point (18 atoms, 36 k-points, spin-polarised): 18 s on 4 vCPUs (AMD EPYC).", "r²SCAN single point (18 atoms, 180 k-points, spin-polarised): 18 s on 16 vCPUs (AMD EPYC).", "r²SCAN single point with electric field gradients (18 atoms, 180 k-points, spin-polarised): 21 s on 16 vCPUs (AMD EPYC).", "Together these used 12 vCPU-minutes."]}}